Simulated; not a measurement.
{"formula": "MgGaAl", "space_group": "Pnma", "property": "relaxed structure and formation energy", "method": {"name": "r²SCAN", "program": "dft", "known_error": "On alloys and other crystals with few anions or none in our tests, it missed measured formation enthalpies by 0.05 eV per atom and volumes by 1.5% on average. Its competing phases and elements may have used one too. Put on one zero, their energies agreed within 0.13 meV per atom in nine of ten, but about one magnetic run in fifty ended in another state."}, "notes": ["A learned potential took the relaxation's first steps, and DFT finished it. No distortion of lower symmetry was looked for, except any that an order of spins or orbitals brings, so the crystal may be unstable against one.", "The hull is built from a list of measured and predicted phases of these elements, in the same method. Most of those were relaxed by a learned potential and then loosely by DFT, which in a few left the potential's cell as it was.", "The states at the Fermi level are averaged over about 0.1 eV.", "The formation energy is relative to hcp Mg, α-Ga and fcc Al."], "structure": {"cell": {"a": 6.94, "b": 4.051, "c": 7.8}, "sites": [["Mg", "4c", 0.0338, 0.25, 0.1659], ["Ga", "4c", 0.2599, 0.25, 0.8704], ["Al", "4c", 0.1361, 0.25, 0.5578]], "relaxed_in": "r²SCAN", "before_relaxation": {"source": "a calculated one from the Alexandria database", "space_group": "Pnma", "cell": {"a": 7.101, "b": 4.051, "c": 7.858}, "sites": [["Mg", "4c", 0.0357, 0.25, 0.166], ["Ga", "4c", 0.2566, 0.25, 0.8701], ["Al", "4c", 0.1304, 0.25, 0.5581]]}}, "values": {"formation_energy_eV_per_atom": -0.119, "energy_above_hull_meV_per_atom": 0, "cohesive_energy_eV_per_atom": 2.83, "band_gap_eV": 0.0, "states_at_fermi_level_per_eV_per_atom": 0.28, "unenhanced_sommerfeld_coefficient_mJ_per_K2_per_mol_of_atoms": 0.67, "density_g_per_cm3": 3.66, "volume_Å3_per_atom": 18.28, "magnetic_order": "none", "dimensions_of_bonding": 3, "is_polar": false, "nearest_neighbours_Å": {"Ga–Al": 2.59, "Mg–Ga": 2.79}, "neighbours": {"Mg": "5 Ga (1 at 2.79, 2 at 2.89 and 2 at 2.95 Å), 6 Al at 3.14 to 3.27 Å and 2 Mg at 3.32 Å", "Ga": "4 Al (1 at 2.59, 2 at 2.60 and 1 at 2.67 Å) and 5 Mg (1 at 2.79, 2 at 2.89 and 2 at 2.95 Å)", "Al": "4 Ga (1 at 2.59, 2 at 2.60 and 1 at 2.67 Å), 2 Al at 2.91 Å and 6 Mg at 3.14 to 3.27 Å [distorted cuboctahedron]"}, "shortest_distances_of_other_pairs_Å": {"Ga–Ga": 3.95}, "lowest_mixture_of_other_formulas": [{"formula": "MgGa", "space_group": "Cmcm", "share_of_atoms": 0.667, "formation_energy_eV_per_atom": -0.173, "structure_is_by_analogy": true}, {"formula": "Al", "share_of_atoms": 0.333}], "energy_above_that_mixture_meV_per_atom": -4}, "notes_on_the_results": {"notes": ["Learned potentials relaxed some other structures of this formula and put them higher, and DFT didn't calculate them. The nearest is in space group P-6m2, and is estimated to lie about 75 meV per atom higher.", "The relaxed crystal is itself among the listed phases, one from Alexandria.", "No moments survive from a start with parallel spins."]}, "run_times": {"relaxation_and_ground_state": ["The learned potential PET-MAD, first guess at the structure, which DFT may not use (12 atoms): 9 s on 4 vCPUs (Intel Xeon).", "r²SCAN single point, 3 runs (12 atoms): from 13 s (160 k-points, light settings) to 22 s (160 k-points, spin-polarised, light settings) on 4 vCPUs (AMD EPYC), summing to 54 s.", "r²SCAN single point (12 atoms, 420 k-points): 11 s on 16 vCPUs (AMD EPYC).", "r²SCAN relaxation, 2 runs (12 atoms): 10 s (168 k-points, 5 steps) and 24 s (420 k-points, 6 steps) on 16 vCPUs (AMD EPYC).", "r²SCAN single point with band energies (12 atoms, 224 k-points, bands at 198 k-points): 13 s on 16 vCPUs (AMD EPYC).", "Together these used 20 vCPU-minutes."]}}